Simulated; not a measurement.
{"formula": "Sr2Pd5Si3", "space_group": "Ibam", "property": "relaxed structure and formation energy", "method": {"name": "r²SCAN", "program": "dft", "known_error": "On alloys and other crystals with few anions or none in our tests, it missed measured formation enthalpies by 0.05 eV per atom and volumes by 1.5% on average. Its competing phases and elements may have used any of our builds. Put on one zero, their energies agreed within 0.13 meV per atom in nine of ten, but about one magnetic run in fifty ended in another state."}, "notes": ["A learned potential took the relaxation's first steps, and DFT finished it. No distortion of lower symmetry was looked for, except any that an order of spins or orbitals brings, so the crystal may be unstable against one.", "The hull is built from a list of measured and predicted phases of these elements, in the same method. Most of those were relaxed by a learned potential and then loosely by DFT, which in a few left the potential's cell as it was.", "In our tests the cohesive energies of 22 transition metals missed by 0.4 eV per atom on average, and a compound carries its elements' errors in proportion.", "The states at the Fermi level are averaged over about 0.1 eV.", "A label such as Pd1 counts that element's sites, in the structure's order.", "The formation energy is relative to fcc Sr (ferromagnetic in r²SCAN, unlike the real metal; the moments lower that metal by about 8 meV per Sr atom), fcc Pd (ferromagnetic in r²SCAN, unlike the real metal; the moments lower that metal by about 10 meV per Pd atom) and diamond Si.", "Our list of phases has no other structure of this formula, so none was compared."], "structure": {"cell": {"a": 9.528, "b": 12.553, "c": 6.359}, "sites": [["Sr", "8j", 0.247, 0.3676, 0], ["Pd", "4a", 0, 0, 0.25], ["Pd", "8g", 0, 0.2288, 0.25], ["Pd", "8j", 0.125, 0.6091, 0], ["Si", "4b", 0.5, 0, 0.25], ["Si", "8j", 0.1208, 0.1206, 0]], "relaxed_in": "r²SCAN", "before_relaxation": {"source": "a calculated one from the Alexandria database", "space_group": "Ibam", "cell": {"a": 9.612, "b": 12.678, "c": 6.378}, "sites": [["Sr", "8j", 0.2458, 0.3676, 0], ["Pd", "4a", 0, 0, 0.25], ["Pd", "8g", 0, 0.2292, 0.25], ["Pd", "8j", 0.1262, 0.609, 0], ["Si", "4b", 0.5, 0, 0.25], ["Si", "8j", 0.1206, 0.1203, 0]]}}, "values": {"formation_energy_eV_per_atom": -0.743, "energy_above_hull_meV_per_atom": 41, "cohesive_energy_eV_per_atom": 4.55, "band_gap_eV": 0.0, "states_at_fermi_level_per_eV_per_atom": 0.41, "unenhanced_sommerfeld_coefficient_mJ_per_K2_per_mol_of_atoms": 0.98, "density_g_per_cm3": 6.91, "volume_Å3_per_atom": 19.02, "magnetic_order": "none", "dimensions_of_bonding": 3, "is_polar": false, "nearest_neighbours_Å": {"Pd–Si": 2.39, "Sr–Pd": 3.13}, "neighbours": {"Sr": "11 Pd at 3.13 to 3.56 Å and 7 Si at 3.29 to 3.56 Å", "Pd1": "4 Si at 2.48 Å, 4 Pd (2 at 2.87 and 2 at 3.18 Å) and 4 Sr at 3.33 Å", "Pd2": "2 Si at 2.39 Å (111° apart), 5 Pd (2 at 2.84, 1 at 2.87 and 2 at 3.18 Å) and 4 Sr (2 at 3.13 and 2 at 3.33 Å)", "Pd3": "3 Si (2 at 2.41 and 1 at 2.43 Å), 2 Pd at 2.84 Å and 5 Sr at 3.25 to 3.56 Å", "Si1": "4 Pd at 2.41 Å, 2 Si at 3.18 Å and 4 Sr at 3.29 Å", "Si2": "5 Pd (2 at 2.39, 1 at 2.43 and 2 at 2.48 Å) and 4 Sr (1 at 3.33 and 3 at 3.42 Å) [1 more Sr at 3.56 Å]"}, "lowest_mixture_of_other_formulas": [{"formula": "SrPd3Si2", "space_group": "Imm2", "share_of_atoms": 0.6, "formation_energy_eV_per_atom": -0.782, "structure_is_by_analogy": true}, {"formula": "SrPd2Si", "space_group": "Cmcm", "share_of_atoms": 0.4, "formation_energy_eV_per_atom": -0.787, "structure_is_by_analogy": true}], "energy_above_that_mixture_meV_per_atom": 41}, "notes_on_the_results": {"notes": ["The relaxed crystal is itself among the listed phases, one from Alexandria.", "No lower state came from starting with parallel spins."]}, "run_times": {"relaxation_and_ground_state": ["The learned potential PET-MAD, first guess at the structure, which DFT may not use (20 atoms): 9 s on 4 vCPUs (AMD EPYC).", "r²SCAN single point, 2 runs (20 atoms): 22 s (96 k-points, light settings) and 25 s (24 k-points, spin-polarised) on 4 vCPUs (Intel Xeon).", "r²SCAN single point, 3 runs (20 atoms): from 11 s to 26 s (both of those: 96 k-points, spin-polarised, light settings) on 16 vCPUs, summing to 54 s.", "r²SCAN relaxation (20 atoms, 96 k-points, 6 steps): 19 s on 16 vCPUs (AMD EPYC).", "r²SCAN single point with band energies (20 atoms, 144 k-points, bands at 123 k-points): 23 s on 16 vCPUs (AMD EPYC).", "Together these used 29 vCPU-minutes."]}}